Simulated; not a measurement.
{"formula": "NdTbBr5", "space_group": "P2_1/m", "property": "band gap", "method": {"name": "HSE06, without phonons or spin–orbit coupling", "program": "our DFT code", "known_error": "We have no test on such magnets, and in our tests on 44 magnetic insulators of 3d metals HSE06 missed the measured gap by 0.7 eV on average."}, "notes": ["Whether the gap is direct is judged in the zone of the magnetic cell, which is twice as large as the crystal's primitive cell and folds its bands.", "Real 4f levels can lie within the gap, and absorb light below it.", "The remaining notes are on the crystal's structure and ground state.", "Nd and Tb are calculated as trivalent, with their 4f electrons held in the core, so those moments and levels are left out. Their PAW files are pslibrary's, regenerated with an added f projector that was set by agreement with VASP.", "Nd is really divalent in salts such as its diiodide, but is held trivalent here. This crystal's salt-forming anions can't take three electrons from each Nd, so it may really hold Nd²⁺, with another gap, volume and energy, or lie above a mixture that does.", "r²SCAN+rVV10 can choose the wrong magnetic order, or give one to a crystal that really has none."], "caution": "The crystal's structure or ground state is in some doubt; see the notes after the results.", "values": {"band_gap_eV": 0.89, "gap_type": "indirect", "least_direct_gap_eV": 1.09, "sizes_of_the_largest_moments_within_atomic_spheres_μB": {"Nd": 0.17, "Tb": 0.16}}, "structure": {"cell": {"a": 7.786, "b": 4.07, "c": 13.1, "beta": 89.66}, "sites": [["Nd", "2e", 0.0847, 0.25, 0.1608], ["Tb", "2e", 0.58, 0.25, 0.6571], ["Br", "2e", 0.1525, 0.25, 0.9278], ["Br", "2e", 0.3128, 0.25, 0.4886], ["Br", "2e", 0.656, 0.25, 0.2795], ["Br", "2e", 0.6403, 0.25, 0.8767], ["Br", "2e", 0.9513, 0.25, 0.674]], "relaxed_in": "r²SCAN+rVV10", "starting_structure": "a calculated one from the Alexandria database"}, "ground_state": {"method": "r²SCAN+rVV10", "program": "our DFT code", "energy_above_hull_meV_per_atom": 0, "band_gap_eV": 0.56, "magnetic_order_without_4f_moments": "antiferromagnetic"}, "notes_on_the_results": {"notes": ["The remaining notes are on the crystal's structure and ground state.", "The crystal's strongest bonds, judged by their lengths, formed layers before its relaxation, and now form a three-dimensional network."]}, "run_times": {"this_property": ["Our DFT code, HSE06 single point with band energies (28 atoms, 10 k-points, bands at 7 k-points, spin-polarised): 15 min on 32 vCPUs (Intel Xeon)."]}}